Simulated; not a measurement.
{"formula": "K2AgCuF6", "space_group": "Fm-3m", "property": "magnetic ground state among collinear orders", "method": {"name": "r²SCAN+U (U = 3 eV on Cu)", "program": "dft", "known_error": "It can choose the wrong order, or give one to a crystal that really has none, and on three antiferromagnets of divalent Cu in our tests, r²SCAN with a U made the strongest coupling 1.3 to 1.9 times the measured one. Its competing phases and elements may have used any of our builds. Put on one zero, their energies agreed within 0.13 meV per atom in nine of ten, but about one magnetic run in fifty ended in another state."}, "notes": ["The moments are spins alone, and a site's is that within a sphere whose radius is about 0.4 of its atom's shortest bond.", "In our tests on five chlorides and bromides, the gap in r²SCAN with a U was up to 1.5 eV too narrow. We have tested no fluoride, whose gap may be several eV too narrow.", "Where Cu is beyond divalent, the gap and the moments can be false: r²SCAN with a U gave both to LaCuO₃, whose films are paramagnetic metals (Wang et al., arXiv:2504.07369, 2025)."], "caution": "Some of these results are doubtful; see the notes after them.", "values": {"magnetic_order": "antiferromagnetic", "kind_of_order_is_decided_in_this_method": true, "net_moment_μB_per_formula_unit": 0.0, "site_moments_μB": {"Cu": [1.01, -1.01], "F": [0.09, -0.09]}, "list_of_orders": [{"order": "spins opposed in half of the Cu–Cu pairs at 5.91 Å", "energy_meV_per_magnetic_atom": -50}, {"order": "an order that has the ground state's share of opposed spins among its nearest pairs (spins opposed in 2/3 of the Cu–Cu pairs at 5.91 Å)", "energy_meV_per_magnetic_atom": -45}, {"order": "parallel spins", "energy_meV_per_magnetic_atom": 0}, {"order": "no moments", "energy_meV_per_magnetic_atom": 566}]}, "structure": {"cell": {"a": 8.357}, "sites": [["K", "8c", 0.25, 0.25, 0.25], ["Ag", "4a", 0, 0, 0], ["Cu", "4b", 0.5, 0.5, 0.5], ["F", "24e", 0.2697, 0, 0]], "relaxed_in": "r²SCAN+U (U = 3 eV on Cu)", "starting_structure": "a calculated one from the Open Quantum Materials Database"}, "ground_state": {"method": "r²SCAN+U", "program": "dft", "energy_above_hull_meV_per_atom": 18}, "notes_on_the_results": {"notes": ["By their coarse meshes of k-points, the list's energies can be several meV off.", "Another structure of this formula, one from OQMD in space group P2_1/c, lies 12 meV per atom below the crystal.", "Spins are opposed in 2/3 of the Cu–Cu pairs at 5.91 Å and in 1/3 at 8.36 Å.", "This is the lowest state found from five collinear starts and from another calculation's result. The list's distances and energies, per Cu, are from rougher runs with fewer k-points, on the structure relaxed from parallel spins. With the two compared states relaxed and with the full k-points, this state lies 54 meV per Cu below parallel spins. The order that is lowest in the list ends 3.7 meV per Cu above this one. In the list, the state at +566 is a metal.", "The search for the ground state also went on from the structure and moments of another calculation of this crystal, which had ended lower than its usual starts, and whose times aren't counted here."]}}